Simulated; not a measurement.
{"formula": "TiCu2Zn3", "space_group": "P4/mmm", "property": "Bader charges", "method": {"name": "r²SCAN, with Bader's analysis of the density", "program": "our DFT code", "known_error": "In our tests on over 100 crystals, our DFT code's and VASP's mean charges of an element differed by 0.01 e in the median, and by about 0.3 e at most, in perchlorates, where our DFT code's match a calculation with all the electrons."}, "notes": ["Sites are numbered by element in the order of the structure's list, and are given only where an element's atoms differ by 0.05 e or more.", "A Bader charge is not an oxidation state: in a salt it's usually smaller, and in an alloy it also counts how the atoms share the space.", "Our own script averages the atoms' charges, and gives any maximum of the density on a bond between two like atoms of a non-metal or metalloid to those atoms.", "Electrons between the atoms, as in an electride, count as an atom's unless the density has a maximum there.", "The remaining notes are on the crystal's structure and ground state.", "r²SCAN can give a metal moments that are too large, or that the real one lacks, and can choose the wrong order."], "caution": "The crystal's structure or ground state is in some doubt; see the notes after the results.", "values": {"mean_charges_e": {"Ti": 1.03, "Cu": -0.19, "Zn": -0.22}, "charges_of_unlike_sites_e": {"Zn1": 0.17, "Zn2": -0.41}, "mean_basin_volumes_Å3": {"Ti": 12.1, "Cu": 12.8, "Zn": 14.3}}, "structure": {"cell": {"a": 2.839, "c": 9.987}, "sites": [["Ti", "1a", 0, 0, 0], ["Cu", "2g", 0, 0, 0.3451], ["Zn", "1d", 0.5, 0.5, 0.5], ["Zn", "2h", 0.5, 0.5, 0.1913]], "relaxed_in": "r²SCAN", "starting_structure": "a calculated one from the Alexandria database"}, "ground_state": {"method": "r²SCAN", "program": "our DFT code", "energy_above_hull_meV_per_atom": 22, "magnetic_order": "antiferromagnetic", "kind_of_order_is_decided_in_this_method": false}, "notes_on_the_results": {"notes": ["The remaining notes are on the crystal's structure and ground state.", "The magnetic order is undecided, since the lowest states are too close to rank with confidence."]}, "run_times": {"this_property": ["Our DFT code, r²SCAN single point with Bader charges (12 atoms, 576 k-points, spin-polarised): 30 s on 16 vCPUs (Intel Xeon)."]}}